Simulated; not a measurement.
{"formula": "CsFeF3", "space_group": "C2/c", "property": "relaxed structure and formation energy", "method": {"name": "r²SCAN+U (U = 2.5 eV on Fe)", "program": "dft", "known_error": "On oxides and halides with a U in our tests, it missed measured formation enthalpies by 0.03 eV per atom and volumes by 1% on average. Its competing phases and elements may have used any of our builds. Put on one zero, their energies agreed within 0.13 meV per atom in nine of ten, but about one magnetic run in fifty ended in another state."}, "notes": ["A learned potential took the relaxation's first steps, and DFT finished it. No distortion of lower symmetry was looked for, except any that an order of spins or orbitals brings, so the crystal may be unstable against one.", "The hull is built from a list of measured and predicted phases of these elements, in the same method. Most of those were relaxed by a learned potential and then loosely by DFT, which in a few left the potential's cell as it was.", "The energies of the metals with a U, and of O₂, F₂ and Cl₂, each have a shift that is fitted to measured formation enthalpies.", "In our tests on fluorides of Cr and Co, the method favoured the metal's higher valence by about 0.2 eV per metal atom, which bears on the energy above the hull.", "A label such as Cs1 counts that element's sites, in the structure's order.", "The formation energy is relative to bcc Cs, Fe's fitted energy and F₂'s fitted energy.", "In our tests on five chlorides and bromides, the gap in r²SCAN with a U was up to 1.5 eV too narrow. We have tested no fluoride, whose gap may be several eV too narrow.", "r²SCAN+U can choose the wrong magnetic order, or give one to a crystal that really has none.", "With a U, an order of the d orbitals can distort a crystal far more than it really does."], "caution": "Some of these results are doubtful; see the notes after them.", "structure": {"cell": {"a": 6.135, "b": 10.73, "c": 14.889, "beta": 90.57}, "sites": [["Cs", "4e", 0, 0.0062, 0.25], ["Cs", "8f", 0.0036, 0.3315, 0.5962], ["Fe", "4a", 0, 0, 0], ["Fe", "8f", 0.0025, 0.3375, 0.1522], ["F", "4e", 0, 0.4827, 0.25], ["F", "8f", 0.0031, 0.1682, 0.0777], ["F", "8f", 0.2144, 0.2673, 0.2443], ["F", "8f", 0.2371, 0.0791, 0.9249], ["F", "8f", 0.2391, 0.4151, 0.419]], "relaxed_in": "r²SCAN+U (U = 2.5 eV on Fe)", "before_relaxation": {"source": "a measured one from the Crystallography Open Database", "space_group": "P6_3/mmc", "cell": {"a": 6.164, "c": 14.87}, "sites": [["Cs", "2b", 0, 0, 0.25], ["Cs", "4f", "1/3", "2/3", 0.0975], ["Fe", "2a", 0, 0, 0], ["Fe", "4f", "1/3", "2/3", 0.6517], ["F", "6h", 0.5241, 0.0482, 0.25], ["F", "12k", 0.1668, 0.3336, 0.578]]}}, "values": {"formation_energy_eV_per_atom": -2.761, "energy_above_hull_meV_per_atom": 0, "band_gap_eV": 3.35, "gap_is_direct": false, "least_direct_gap_eV": 3.38, "density_g_per_cm3": 5.0, "volume_Å3_per_atom": 16.33, "magnetic_order": "ferrimagnetic", "kind_of_order_is_decided_in_this_method": true, "net_moment_μB_per_formula_unit": 1.33, "dimensions_of_bonding": 3, "is_polar": false, "nearest_neighbours_Å": {"Fe–F": 2.0, "Cs–F": 3.03}, "neighbours": {"Cs1 and Cs2": "12 F at 3.03 to 3.17 Å", "Fe1 and Fe2": "6 F at 2.00 to 2.19 Å [FeF₆ octahedron, angles 76 to 95°]", "F1 and F3": "2 Fe at 2.02 to 2.18 Å (86 to 88° apart) and 4 Cs at 3.03 to 3.11 Å", "F2, F4 and F5": "2 Fe at 2.00 to 2.19 Å (178 to 179° apart) and 4 Cs at 3.08 to 3.17 Å"}, "shortest_distances_of_other_pairs_Å": {"Fe–Fe": 2.91, "Cs–Fe": 3.65}, "lowest_mixture_of_other_formulas": [{"formula": "Cs4Fe3F10", "space_group": "Cmce", "share_of_atoms": 0.85, "formation_energy_eV_per_atom": -2.779, "structure_is_from": "the Materials Project"}, {"formula": "FeF2", "space_group": "P4_2/mnm", "share_of_atoms": 0.15, "formation_energy_eV_per_atom": -2.537, "structure_is_from": "the Materials Project"}], "energy_above_that_mixture_meV_per_atom": -18}, "measured": ["Measured at an unlisted temperature, in space group P6_3/mmc: a = 6.164 Å and c = 14.870 Å (Hoppe and Benner, Zeitschrift für anorganische und allgemeine Chemie 580, 50, 1990; COD 1540117). The relaxed volume is 0.1% larger. The relaxed crystal is less symmetric than the measured one: its cell's shape differs by strains of up to 0.8%, and its atoms are displaced by up to 0.10 Å.", "The measured magnetic order is ferrimagnetic, at 4.2 K, from the magnetisation, on a single crystal (McGuire et al., Journal of Applied Physics, 1970).", "A real order can be non-collinear, or repeat over a longer distance than any of the few arrangements that are calculated.", "Measured on CsFeF3 (6H hexagonal perovskite, P63/mmc): saturation moment per atom 0.262 μB (4.2 K).", "Measured on CsFeF3 (6H, P63/mmc): saturation moment per atom 0.28 μB.", "Measured on CsFeF3 (6H, P63/mmc): saturation moment per atom 0.262 μB.", "Measured on CsFeF3 (P63/mmc): volume 16.31 Å³/atom (diffraction)."], "notes_on_the_results": {"notes": ["The crystal's relaxation began in space group P6_3/mmc with 30 atoms in the primitive cell, and didn't keep that symmetry.", "Through its 6 F, Fe1 shares corners with 6 Fe (Fe–F–Fe 178 to 179°). Through its 6 F, Fe2 shares a face with 1 Fe, and corners with 3 Fe (Fe–F–Fe 178 to 179°). That count leaves out Cs.", "Another structure of this formula, one from the Materials Project in space group Cmcm, lies 3 meV per atom above the crystal, which counts as a tie, and has nearly the same volume.", "Occupations of the d shells' natural orbitals, out of 1 for each spin, with U = 2.5 eV on Fe: Fe1, majority 1.00 × 4, 0.99 and minority 1.00, 0.09, 0.06, 0.03 × 2; Fe2, majority 1.00 × 4, 0.99 and minority 0.99, 0.10, 0.06, 0.03 × 2.", "The electrons with a U may settle in several states, and this is the lowest that a search found in this cell. The orbitals with a U have less symmetry than the starting structure, and the atoms were free to follow.", "The band gap is indirect, from the zone-boundary point k = (0, 1, 0) to Γ. Both edges of the gap belong to the minority spin. The least direct gap within one spin lies at Γ. Here k is in the reciprocal axes of the conventional cell."]}, "run_times": {"relaxation_and_ground_state": ["The learned potential PET-OMat, first guess at the structure, which DFT may not use (30 atoms): 7 s on 4 vCPUs (Intel Xeon).", "r²SCAN+U single point (30 atoms, 32 k-points, spin-polarised): 49 s on 4 vCPUs (AMD EPYC 9R45).", "r²SCAN+U search for the lowest filling of the orbitals, 3 runs (30 atoms, 9 k-points, spin-polarised, light settings): 4.3 to 30 min each on 4 vCPUs, summing to 42 min.", "r²SCAN+U single point, 7 runs (30 atoms): from 17 s (24 k-points, light settings) to 2.0 min (24 k-points, spin-polarised) on 4 vCPUs, summing to 6.4 min.", "r²SCAN+U single point, 19 runs (spin-polarised, light settings): from 18 s to 1.7 min (both of those: 30 atoms, 24 k-points) on 16 vCPUs (AMD EPYC), summing to 10 min.", "r²SCAN+U relaxation, 2 runs (30 atoms, spin-polarised): 1.9 min (24 k-points, 6 steps) and 16 min (32 k-points, 15 steps) on 4 vCPUs (AMD EPYC).", "r²SCAN+U relaxation, 2 runs (30 atoms, spin-polarised): 5 s (80 k-points, 2 steps) and 7 s (24 k-points, 8 steps) on one H100 GPU.", "r²SCAN+U relaxation, 2 runs (30 atoms, 80 k-points, spin-polarised, 6 steps): 1.7 to 4.0 min each on 16 vCPUs.", "r²SCAN+U single point with band energies, 2 runs (30 atoms, 80 k-points, spin-polarised): 41 s (bands at 10 k-points) and 54 s (bands at 49 k-points) on 16 vCPUs (AMD EPYC).", "Together these used 9.2 vCPU-hours and 13 s of an H100."]}}